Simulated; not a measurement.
{"reaction": "TeMe2 → TeMe + Me", "what": "Loss of Me from dimethyltellurium as a radical, in the gas", "ligands": {"Me": "methyl"}, "about": "Each species is calculated as one uncharged molecule in vacuum, in its lowest form found, whatever its form in a real solid, liquid or vapour. Molecules are chosen to fill series, and some have never been made.", "series": ["Loss of Me from MMe2 as a radical, in the gas", "Loss of X from TeMeX as a radical, in the gas", "Loss of X from TeX2 as a radical, in the gas", "Loss of Me from TeMeZ as a radical, in the gas"], "method": {"program": "The DFT code, in Gaussian basis sets, with all electrons and scalar relativity (X2C).", "structures": "Shapes, conformers and spins were searched with the learned potential OrbMol-v2. The lowest few of each spin were then relaxed in PBE0-D3(BJ), which also gave the harmonic vibrations. That used x2c-TZVPPall on C and H, and the energies' basis on other atoms.", "energies": "Single points on those structures, each with a search for lower electronic states, in x2c-TZVPPall (quadruple zeta from K on) with added diffuse functions, and with no counterpoise correction. Open shells are unrestricted, and so is a singlet where that lowers it. Each species has the spin that is lowest in ωB97M-V, which is the main method. ωB97M(2) is a double hybrid.", "CCSD(T)": "On restricted Hartree–Fock orbitals, in x2c-TZVPPall, plus MP2's change on going to x2c-QZVPPall with added diffuse functions. Hf to Hg instead have cc-pwCVTZ-PP and cc-pwCVQZ-PP, with core potentials. The valence is correlated, with any shells just under it, and the rest is frozen. It isn't extrapolated to a complete basis.", "thermal_terms": "An ideal gas at 1 bar, of rigid rotors with PBE0-D3(BJ)'s unscaled harmonic vibrations. The entropy of modes under about 100 cm⁻¹ is damped by Grimme's formula. Only one conformer counts, so entropies and free energies of floppy molecules are rough. All the methods share these terms, and the spin–orbit shift.", "charges_and_bond_orders": "Intrinsic charges and spin populations come from the DFT code's own form of intrinsic atomic orbitals, and bond orders are Wiberg–Mayer indices in similar orbitals.", "spin_orbit_coupling": "Its shift is that of self-consistent two-component PBE0, in a triple-zeta basis with spin–orbit core potentials on heavy atoms. A light degenerate radical has its first-order lowering instead, and a free F, Cl or Br atom has its hydride's shift plus that lowering (an atom's from the DFT code's built-in PBE atom)."}, "check_against_measurements": "On 36 measured main-group bond enthalpies (nearly all to H, halogens or alkyls, and none of them to Ga or In), ωB97M-V is off by a mean of 10 kJ/mol (3.1%), and passes the marks that were set beforehand. Its changes between like molecules are 18% off, and 40 of the 40 clear ones have the right sign. The other methods' mean errors are PBE0-D3(BJ) 4.7% on 39, r²SCAN-D4 5.4% on 39, ωB97M(2) 3.3%, CCSD(T) 3.3% on 38. Cases that the two ωB97M functionals were probably fitted to don't count for those.", "check_of_the_search": "Of 139 random reactions that were searched again, with 2.5 times the effort and other random starts, 0 of 263 species and 2 of 32 saddles came out over 4 kJ/mol lower. The largest fall in a barrier was 41 kJ/mol (13%). The reaction enthalpies moved by a mean of 0.1 kJ/mol (0.04%). That leaves out 1 whose repeat hadn't ended.", "doubts": ["TeMe has a degenerate ground state, whose spin–orbit lowering (about 22 kJ/mol to first order) is treated only roughly, and may be missed in part or wholly. Every method shares that error."], "products_less_reactants": {"enthalpy_at_298_K_kJ_per_mol": {"ωB97M-V": 216.7, "PBE0-D3(BJ)": 217.6, "r²SCAN-D4": 200.7, "ωB97M(2)": 225.2, "CCSD(T)": 219.6}, "agreement": "The 5 values agree on its sign. They span 25 kJ/mol, or 11% of ωB97M-V's.", "its_parts_kJ_per_mol": {"ωB97M-V electronic energy": 257.8, "spin–orbit shift": -23.4, "PBE0-D3(BJ) zero-point energy": -22.6, "heating to 298 K": 4.9}, "PBE0-D3(BJ)_entropy_at_298_K_J_per_mol_K": 144, "ωB97M-V_Gibbs_energy_at_1_bar_kJ_per_mol": {"298 K": 174, "500 K": 144, "700 K": 114}, "D3(BJ)_dispersion's_part_of_PBE0's_value_kJ_per_mol": 6.7}, "the_broken_bond_in_PBE0-D3(BJ)": {"ligand": "Me", "distances_Å": {"Te–C": 2.136}, "bond_order": 1.0, "relaxed_force_constant_N_per_m": 223, "ligand's_intrinsic_charge_e": -0.14, "ligand's_Bader_charge_e": -0.21, "electronic_energy_to_part_the_unrelaxed_fragments_kJ_per_mol": 286, "their_relaxation_afterwards_kJ_per_mol": {"the rest": 0, "the ligand": -27}}, "ceilings_on_the_rate": {"method": "A rough ceiling, as no path was searched: the equilibrium constant, times the rate at which the two products would rejoin if every collision of hard spheres 5 Å across did so, and at most kT/h. A barrier to rejoining, a change of spin or the need to line up makes the real rate lower, perhaps by powers of ten. It's the forward rate alone, in the high-pressure limit, so a small molecule at a reactor's pressure can be far slower, and a surface far faster. The rates aren't checked against measurements, and an error of 10 kJ/mol changes one 8-fold at 300 °C. The methods share their entropies, whose error can be tenfold too, and isn't in the spread.", "200 °C": {"log10_of_the_rate_per_s": {"ωB97M-V": -6.3, "PBE0-D3(BJ)": -6.4, "r²SCAN-D4": -4.5, "ωB97M(2)": -7.2, "CCSD(T)": -6.6}, "spread_across_methods_in_powers_of_ten": 2.7, "in_ωB97M-V": {"set_by": "the products' parting", "ΔH_kJ_per_mol": 217, "log10_of_the_prefactor_of_exp(−ΔH/RT)_per_s": 17.7}}, "300 °C": {"log10_of_the_rate_per_s": {"ωB97M-V": -2.1, "PBE0-D3(BJ)": -2.2, "r²SCAN-D4": -0.7, "ωB97M(2)": -2.9, "CCSD(T)": -2.4}, "spread_across_methods_in_powers_of_ten": 2.2, "in_ωB97M-V": {"set_by": "the products' parting", "ΔH_kJ_per_mol": 217, "log10_of_the_prefactor_of_exp(−ΔH/RT)_per_s": 17.7}}, "400 °C": {"log10_of_the_rate_per_s": {"ωB97M-V": 0.8, "PBE0-D3(BJ)": 0.7, "r²SCAN-D4": 2.0, "ωB97M(2)": 0.1, "CCSD(T)": 0.6}, "spread_across_methods_in_powers_of_ten": 1.9, "in_ωB97M-V": {"set_by": "the products' parting", "ΔH_kJ_per_mol": 217, "log10_of_the_prefactor_of_exp(−ΔH/RT)_per_s": 17.6}}}, "species": [{"species": "TeMe2", "name": "dimethyltellurium", "formula": "C2H6Te", "spin": "singlet", "starts_relaxed": {"by the learned potential": 16, "by DFT, until clearly higher": 1}, "in_PBE0-D3(BJ)": {"bonds_to_the_centre": [{"ligand": "Me", "count": 2, "distances_Å": {"Te–C": 2.135}, "bond_order": 1.0, "relaxed_force_constant_N_per_m": 224, "ligand's_intrinsic_charge_e": -0.14}], "angles_degrees": {"C–Te–C": [94]}, "centre's_charge_e": {"intrinsic": 0.29, "Bader": 0.43}, "dipole_moment_D": 1.35, "highest_filled_level_eV": -5.67, "orbital_gap_eV": 5.1, "zero_point_energy_kJ_per_mol": 191.9, "entropy_at_298_K_J_per_mol_K": 313, "strongest_harmonic_infrared_bands_[cm⁻¹,km/mol]": [[857, 13], [901, 22], [1459, 27], [3073, 27], [3176, 9]], "atoms_Å": "Te 0.000 0.000 0.000; C 2.052 -0.166 0.567; H 2.306 -1.211 0.728; H 2.648 0.232 -0.251; H 2.233 0.417 1.467; C -0.739 -0.852 1.814; H -0.430 -0.242 2.659; H -0.372 -1.870 1.918; H -1.826 -0.861 1.750"}}, {"species": "TeMe", "name": "methyltellurium", "formula": "CH3Te", "spin": "doublet", "⟨S²⟩_in_ωB97M-V": 0.753, "starts_relaxed": {"by the learned potential": 16, "by DFT, until clearly higher": 3}, "in_PBE0-D3(BJ)": {"bonds_to_the_centre": [{"ligand": "Me", "count": 1, "distances_Å": {"Te–C": 2.135}, "bond_order": 1.03, "relaxed_force_constant_N_per_m": 219, "ligand's_intrinsic_charge_e": -0.12}], "centre's_charge_e": {"intrinsic": 0.12, "Bader": 0.19}, "centre's_intrinsic_spin_population": 1.0, "dipole_moment_D": 1.29, "highest_filled_level_eV": -5.91, "orbital_gap_eV": 2.19, "zero_point_energy_kJ_per_mol": 91.1, "entropy_at_298_K_J_per_mol_K": 263, "strongest_harmonic_infrared_bands_[cm⁻¹,km/mol]": [[441, 16], [544, 4], [1250, 7], [1456, 10], [3070, 5]], "atoms_Å": "Te 0.000 0.000 0.000; C -0.967 1.304 1.387; H -1.546 2.053 0.854; H -0.231 1.764 2.041; H -1.639 0.683 1.980"}}, {"species": "Me", "name": "methyl radical", "formula": "CH3", "smiles": "[CH3]", "spin": "doublet", "⟨S²⟩_in_ωB97M-V": 0.753}], "run_times": ["search over shapes, conformers and spins, with the learned potential OrbMol-v2, 3 runs (4 to 9 atoms): 14 to 29 s each on 4 vCPUs (AMD EPYC).", "PBE0-D3(BJ) relaxations and vibrations, in the DFT code, 3 runs (4 to 9 atoms): 14 to 118 s each on 4 vCPUs (AMD EPYC, Intel Xeon).", "single points in four functionals, with PBE0's charges and bond orders, in the DFT code, 3 runs (4 to 9 atoms): 15 to 47 s each on 4 vCPUs (AMD EPYC).", "PBE0 single points without and with spin–orbit coupling, in the DFT code, 3 runs (4 to 9 atoms): 3 to 15 s each on 4 vCPUs (AMD EPYC).", "CCSD(T) in a triple-zeta basis, and MP2 in a quadruple-zeta one, in the DFT code, 2 runs (5 to 9 atoms): 29 to 40 s each on 8 vCPUs (AMD EPYC, Intel Xeon).", "CCSD(T) in a triple-zeta basis, and MP2 in a quadruple-zeta one, in the DFT code (4 atoms): 4 s on 4 vCPUs (AMD EPYC).", "PBE0-D3(BJ) single points of the two unrelaxed fragments, in the DFT code (5 atoms): 7 s on 4 vCPUs (AMD EPYC)."]}